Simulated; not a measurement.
{"step": "C2H2* + O* → CHC* + OH*", "face": "Rh(111)", "about": "Part of a network of reactions for the thermal atomic layer deposition of Rh on itself. The slab was cut from the crystal at rev-vdW-DF2's lattice (a = 3.811 Å), and is 6.6 Å thick, with its lowest 50% of atoms held. In rev-vdW-DF2's tests of this slab with Cl, CO and an adatom, a finer k-mesh than the energies' moved an energy of adsorption by up to 0.01 eV (0.6%), a wider cell (where the site was the same) by 0.04 eV (2.1%), and more held layers by 0.06 eV (3.0%), where the percentages are of those energies' mean size. The clean slab has no moment in rev-vdW-DF2, but r²SCAN+rVV10 has a magnetic state that is 3 meV an atom lower, which isn't used.", "method": "Plane-wave PAW DFT in our DFT code. rev-vdW-DF2 made the structures and vibrations, from starts that learned potentials proposed, and r²SCAN+rVV10, optB88-vdW and RPBE are single points on those structures. optB88-vdW is close kin to rev-vdW-DF2, so their agreement shows little, and RPBE has no dispersion, so it binds large fragments too weakly. A star marks what is adsorbed. Each fragment is alone in its cell on a clean face, where a film that grows is crowded and rough. Energies are electronic, with no zero-point energy unless they say so. The slab is Rh64, with its lowest 32 atoms held, in a cell of 1.01 nm² by 22.5 Å, with a dipole correction. Its k-mesh is 2×2 shifted for structures and 3×3 shifted for energies, which are extrapolated from a Gaussian smearing of 0.2 eV. Each energy had a search for lower electronic states. rev-vdW-DF2's also tested for a magnet, and the other methods have spin only where it found one. Wavenumbers are with the slab held still, so by the reduced mass the stretch of a bond to one of its atoms is too low, by up to about half where that atom is much the lighter. Reactants and products are each at their lowest found, and apart, from runs that aren't among those timed here. Atoms count as bonded within 1.22 times the sum of their covalent radii plus 0.1 Å, and hollows of different stacking aren't told apart.", "search": "The learned potential PET-MAD began 18 scans and 40 guesses with the bonds half made, and refined the lowest, which it also tried at 24 other places. Another learned potential climbed from 32 copies of the lowest tops. DFT tried 3 of the lowest paths, and a lower one may exist. Moves between sites and conformers are taken to be faster than the step. One calculator jumped between all these structures, which is the likely cause of any warning on its trajectory's energy.", "known_errors": ["Against 15 barriers of small molecules on Ru, Rh, Ir and NiAl, derived from measurements (three are those of functionals that match molecular beams, one of them RPBE), the mean absolute error was 0.41 eV (46% of the mean size) in rev-vdW-DF2, 0.50 (55%) in r²SCAN+rVV10, 0.35 (39%) in optB88-vdW and 0.16 (18%) in RPBE. On average rev-vdW-DF2 put the 7 from the gas 0.56 eV (77%) too low, the 5 splittings on the surface 0.29 eV (31%) too low and the 3 recombinations 0.28 eV (22%) too high. In rev-vdW-DF2, 29 differences between them of over 0.2 eV (0.87 on average) were 58% off, and 86% had the right sign. So rev-vdW-DF2 missed our pass mark (0.2 eV and 25%, with differences under 50% off and 85% right in sign). RPBE met it. Trends between faces are barely tested. No measured case had a halogen, a precursor or a large ligand, or was on Mo or a silicide.", "A random 162 steps were searched again on PET-MAD alone, about three times as hard and from another seed. In rev-vdW-DF2 its top was over 0.1 eV lower (about 14% of a typical barrier) in 24, and that much higher in 11. Only 10 of the lower ones were converged saddles that lead to the products, and those were at most 0.5 eV lower.", "As a test of the program alone, VASP made r²SCAN+rVV10 single points on the same structures for 1099 steps of smaller fragments without spin. Its barriers differed from our DFT code's by a mean 0.004 eV (0.6% of their mean size), and by at most 0.03."], "outcome": "The top is a saddle that was converged on DFT's forces, with a negative curvature along its mode. DFT relaxations from its two sides gave the structures before and after it. Those could stop at 0.05 eV/Å, so either may be a shelf and no true minimum.", "top_above_the_reactants_eV": {"rev-vdW-DF2": 1.75, "r²SCAN+rVV10": 1.8, "optB88-vdW": 1.84, "RPBE": 1.84, "range": "0.09 eV, 5% of their mean size (0.09 eV without RPBE)"}, "reaction_energy_eV": {"rev-vdW-DF2": 0.56, "r²SCAN+rVV10": 0.46, "optB88-vdW": 0.65, "RPBE": 0.69, "range": "0.23 eV, 39% of their mean size (0.19 eV without RPBE)", "signs": "agree"}, "rates": {"about": "By transition-state theory, at kT/h over the highest in free energy of the top and the two sides, with no tunnelling, diffusion or count of equivalent paths. Where two fragments meet, a constant is per site, and is to be multiplied by both coverages. The adsorbate's atoms vibrate harmonically on a rigid slab, with imaginary modes and those under 50 cm⁻¹ raised to that, which understates the entropy of what is loosely bound.", "°C": [200, 300, 400], "forward": {"rev-vdW-DF2_zero_point_change_to_the_top_eV": -0.18, "rev-vdW-DF2_prefactor_over_the_top_at_300_°C_per_s": "2.5e+13", "log10_rate_constant_per_s": {"rev-vdW-DF2": [-3.4, -0.4, 1.7], "r²SCAN+rVV10": [-3.9, -0.8, 1.4], "optB88-vdW": [-4.4, -1.2, 1.0], "RPBE": [-4.4, -1.2, 1.0], "range": [1.0, 0.8, 0.7], "range_without_RPBE": [1.0, 0.8, 0.7]}}, "backward": {"rev-vdW-DF2_zero_point_change_to_the_top_eV": -0.14, "rev-vdW-DF2_prefactor_over_the_top_at_300_°C_per_s": "7.9e+12", "log10_rate_constant_per_s": {"rev-vdW-DF2": [1.7, 3.7, 5.1], "r²SCAN+rVV10": [0.1, 2.4, 3.9], "optB88-vdW": [1.6, 3.6, 5.0], "RPBE": [2.0, 3.9, 5.3], "range": [1.9, 1.5, 1.4], "range_without_RPBE": [1.6, 1.3, 1.2]}}}, "in_rev-vdW-DF2": {"apart": {"C2H2*": "C to 2 Rh (×2)", "O*": "O to 3 Rh", "CHC*": "C to 3 Rh (×2)", "OH*": "O to 3 Rh"}, "along_the_path": {"before": {"eV_against_the_top_on_the_structures_mesh": -1.51, "parting_C3–H4_Å": 1.1, "forming_H4–O5_Å": 2.7, "bonded": "C to 3 Rh (×2); O to 3 Rh"}, "top": {"eV_against_the_top_on_the_structures_mesh": 0.0, "parting_C3–H4_Å": 1.44, "forming_H4–O5_Å": 1.22, "bonded": "C to 3 Rh (×2); O to 3 Rh"}, "after": {"eV_against_the_top_on_the_structures_mesh": -0.99, "parting_C3–H4_Å": 2.82, "forming_H4–O5_Å": 0.98, "bonded": "C to 3 Rh (×2); O to 2 Rh"}}, "at_the_top": {"bonds_to_the_slab_Å": {"C1–Rh(s)": [2.07, 2.18, 2.41], "C3–Rh(s)": [2.06, 2.12, 2.31], "O5–Rh(s)": [2.01, 2.2, 2.22]}, "own_bonds_Å": {"C1–H2": 1.09, "C1–C3": 1.38, "H4–O5": 1.22}, "bader_charge_e": -1.0, "bader_charges_e": {"C1": -0.28, "H2": 0.11, "C3": -0.42, "H4": 0.46, "O5": -0.88}, "work_function_eV": {"clean": 5.43, "with_it": 5.26}, "d_band_centre_of_the_bonded_atoms_when_clean_eV": -1.77, "largest_move_of_a_slab_atom_Å": 0.12, "wavenumbers_cm-1": "1614i 133 228 248 283 375 425 443 454 719 888 997 1209 1380 3044", "structure_Å": "C1 0.00 0.00 1.60; H2 0.04 0.64 2.49; C3 -0.30 -1.34 1.50; H4 -1.01 -2.51 1.93; O5 -1.58 -3.49 1.48; Rh(s) -1.49 -0.44 0.07; Rh(s) 1.32 -0.49 0.09; Rh(s) -0.09 1.84 0.06; Rh(s) -0.04 -2.87 0.05; Rh(s) -2.85 -2.84 0.06; Rh(s) -1.44 -5.19 0.05"}}, "run_times": ["a search for a fragment's poses with the learned potential PET-MAD (68 atoms): 91 s on 16 vCPUs (AMD EPYC).", "a search for a step's saddles with the learned potential PET-MAD (69 atoms): 288 s on 16 vCPUs (AMD EPYC).", "rev-vdW-DF2 search for a saddle and its ends in our DFT code, with the learned potential PET-MAD choosing the steps (69 atoms): 612 s on 16 vCPUs (AMD EPYC).", "rev-vdW-DF2 relaxation of a slab in our DFT code (64 atoms): 27 s on 16 vCPUs (AMD EPYC).", "rev-vdW-DF2 single point on a slab in our DFT code, with a search for lower electronic states, 3 runs (64 to 69 atoms): 21 to 358 s each on 16 vCPUs (AMD EPYC).", "r²SCAN+rVV10 single point on a slab in our DFT code, with a search for lower electronic states, 2 runs (64 to 69 atoms): 103 to 162 s each on 16 vCPUs (AMD EPYC).", "optB88-vdW single point on a slab in our DFT code, with a search for lower electronic states, 2 runs (64 to 69 atoms): 43 to 47 s each on 16 vCPUs (AMD EPYC).", "RPBE single point on a slab in our DFT code, with a search for lower electronic states, 2 runs (64 to 69 atoms): 26 to 31 s each on 16 vCPUs (AMD EPYC).", "searches for saddles and their ends with a learned potential, and not DFT (69 atoms): 16 s on one shared H100.", "rev-vdW-DF2 force constants of an adsorbate by finite differences in our DFT code (69 atoms): 339 s on 16 vCPUs (AMD EPYC)."]}